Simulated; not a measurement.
{"formula": "Li3P", "space_group": "P6_3/mmc", "property": "point defect", "of": {"defect": "Cu on Li's site", "site": ["Li", "2b", 0, 0, 0.25]}, "method": {"name": "r²SCAN supercell at one k-point, searched from several starting structures in PBEsol, corrected for its size, and set against HSE06's band edges", "program": "VASP 6.6.1, with our DFT code for the band edges and the permittivity, and pydefect 0.10.1 for the correction", "known_error": "Twenty-nine levels of Ti to Cu, nearly all in tetrahedral semiconductors, were 0.2 eV from measured ones on average, but both in gaps of over 3.5 eV were 0.8 too high; formation energies were 0.5 eV off for Schottky and Frenkel pairs, nearly all in halides, and a like calculation of neutral oxygen vacancies was 0.8 eV off."}, "notes": ["Aligned by the mean electrostatic potential, HSE06's valence-band top lies 0.32 eV below r²SCAN's, and its conduction-band bottom 0.13 eV below r²SCAN's, whose gap is 1.11 eV with the supercell's settings. Unless it is said below, a deep level stays put while those edges move, so its depth changes by that edge's shift.", "Where Cu has a partly filled d or f shell, its levels are less sure, since r²SCAN misplaces such a shell."], "caution": "Some of these results are doubtful; see the notes after them.", "structure": {"cell": {"a": 4.229, "c": 7.557}, "sites": [["Li", "2b", 0, 0, 0.25], ["Li", "4f", "1/3", "2/3", 0.5843], ["P", "2c", "1/3", "2/3", 0.25]], "relaxed_in": "r²SCAN", "starting_structure": "a measured one from the Crystallography Open Database"}, "values": {"host_band_gap_eV": 1.3, "stable_charges": [0], "transition_levels": [], "formation_energy_with_fermi_level_at_valence_band_top_eV": {"+2": 0.93, "+1": 0.33, "0": 0.16}, "formation_energy_with_fermi_level_in_mid_gap_eV": 0.16, "growth_for_these_energies": {"favours_the_defect": "most", "chemical_potentials_from_elements_at_0_K_eV": {"Cu": -0.34, "Li": -0.99}, "in_equilibrium_with": ["solid Li₂CuP from the Materials Project"]}}, "ground_state": {"method": "r²SCAN", "program": "our DFT code", "energy_above_hull_meV_per_atom": 0, "magnetic_order": "none"}, "notes_on_the_results": {"notes": ["Charges from +2 to −2 were calculated, in a supercell of 64 atoms whose images lie 10.5 Å apart. There, at one mean-value k-point, away from Γ, VASP relaxed 17 defect structures with PBEsol, and then, with r²SCAN, the best at each charge that the defect held. A relaxation stops, often at its first step in the second functional, once it is predicted to gain under 4 meV more in the first or 8 meV in the second, and that gain is counted. One that runs out of steps may have up to 50 meV left. The size correction (after Kumagai and Oba) uses a static permittivity of 10.9 to 11.0 by axis. Of two sites it is on the one that is lowest at a charge of 0, by 0.37 eV in PBEsol. Its other charges were started only there, and on another site its levels may differ.", "The defect is neutral at every Fermi level, with no level in the gap. No positive state was found to be stable in the gap (though the crossing (+1/0) lies only 0.17 eV inside the valence band).", "At a charge of 0, it has 3 P at 2.35 Å and 6 Li at 2.68 Å, where Li had 3 P at 2.44 Å and 6 Li at 2.74 Å.", "At a charge of +2 and +1, where it isn't stable, the last carriers may be the band's own, which only so small a cell holds near the defect. An electron that might trap itself beside it wasn't sought. Only the nearest neighbours are listed, so longer bonds may be left out.", "The remaining notes are on the crystal's structure and ground state.", "Learned potentials relaxed some other structures of this formula and put them higher, and DFT didn't calculate them, so one may still be lower.", "At its size, the gap in r²SCAN is typically 20 to 40% too narrow, by our tests, and can be under half the real one."]}, "run_times": {"this_property": ["Our DFT code, r²SCAN single point (8 atoms, 108 k-points): 4 s on 4 vCPUs (Intel Xeon).", "Our DFT code, HSE06 single point with band energies (8 atoms, 196 k-points, bands at 2 k-points): 25 s on 16 vCPUs (Intel Xeon).", "Our DFT code, r²SCAN single point with band energies (8 atoms, 196 k-points, bands at 4 k-points): 6 s on 4 vCPUs (Intel Xeon).", "Our DFT code, r²SCAN DFPT Γ-point phonons, permittivity and Born charges with their ground state (8 atoms, 196 k-points, further k-points of its own for the field's response): 17 s on 16 vCPUs (Intel Xeon).", "pydefect, finite-size charge corrections, 17 runs: 2 to 3 s each on 4 vCPUs (AMD EPYC), summing to 36 s.", "Its runs, timed or not, include those on the perfect crystal, and any on an element, but not those behind its hull of competing phases."]}}